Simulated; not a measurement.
{"fragment": "Ru(CH3C(O)CHC(CH2)O)(acac)2", "formula": "RuC15H20O6", "abbreviations": {"acac": "acetylacetonate, C5H7O2"}, "face": "Ru(10-11)", "about": "Part of a network of reactions for the thermal atomic layer deposition of Ru on itself. The slab was cut from the crystal at rev-vdW-DF2's lattice (a = 2.711, c = 4.276 Å), and is 6.5 Å thick, with its lowest 50% of atoms held. In rev-vdW-DF2 its surface energy is 10% above that of the lowest face that was tried, (0001). In rev-vdW-DF2's tests of this slab with Cl, CO and an adatom, a finer k-mesh than the energies' moved an energy of adsorption by up to 0.02 eV (1.0%), a wider cell (where the site was the same) by 0.008 eV (0.4%), and more held layers by 0.09 eV (4.8%), where the percentages are of those energies' mean size.", "method": "Plane-wave PAW DFT. rev-vdW-DF2 made the structures and vibrations, from starts that learned potentials proposed, and r²SCAN+rVV10, optB88-vdW and RPBE are single points on those structures. optB88-vdW is close kin to rev-vdW-DF2, so their agreement shows little, and RPBE has no dispersion, so it binds large fragments too weakly. A star marks what is adsorbed. Each fragment is alone in its cell on a clean face, where a film that grows is crowded and rough. Energies are electronic, with no zero-point energy unless they say so. The slab is Ru96, with its lowest 48 atoms held, in a cell of 1.59 nm² by 27.5 Å, with a dipole correction. Its k-mesh is 2×2 shifted for structures and 2×2 shifted for energies, which are extrapolated from a Gaussian smearing of 0.2 eV. Each energy had a search for lower electronic states. rev-vdW-DF2's also tested for a magnet, and the other methods have spin only where it found one. Free molecules and solids were relaxed in rev-vdW-DF2 too, in cells and meshes of their own, and each method has one cutoff for them and the slab. Atoms count as bonded within 1.22 times the sum of their covalent radii plus 0.1 Å, and hollows of different stacking aren't told apart. Wavenumbers are with the slab held still, so by the reduced mass the stretch of a bond to one of its atoms is too low, by up to about half where that atom is much the lighter.", "search": "The learned potential PET-MAD relaxed 112 starts, which were made by docking it at random sites. It then tried 96 changes to the lowest. Another learned potential relaxed 144 more starts. DFT relaxed 4 of the proposed structures.", "known_errors": ["Against 9 binding energies of H, O and small molecules on Ru, Rh and Ir, derived from measurements, the mean absolute error was 0.33 eV (29% of the mean size) in rev-vdW-DF2, 0.49 (43%) in r²SCAN+rVV10, 0.33 (29%) in optB88-vdW and 0.29 (25%) in RPBE. In rev-vdW-DF2, all of them were too strong. RPBE's error is mostly that of NH₃ and two alkanes, which it binds too weakly or not at all. In rev-vdW-DF2, 7 differences between them of over 0.2 eV (0.61 on average) were 25% off, and 100% had the right sign. So rev-vdW-DF2 missed our pass mark (0.2 eV and 25%, with differences under 50% off and 85% right in sign). Trends between faces are barely tested. No measured case had a halogen, a precursor or a large ligand, or was on Mo or a compound.", "In all 26 whole reactions that were checked against tabulated enthalpies (of metal halides, carbonyls and RuO₄), all four methods put the way from the gaseous precursor to the film too far uphill, by a mean 1.6 to 1.9 eV a molecule (47% to 57% of the mean size). Their spread doesn't show this error, and how it's shared among the steps is unknown.", "A random 75 early fragments were searched again, about three times as hard and from another seed. In rev-vdW-DF2 that found a state over 0.1 eV lower (3% of a mean formation energy) in 6 of them, by at most 0.8 eV. The larger ones among them had had about 50 to 65 starts on PET-MAD, where later ones have 112."], "first_starts_that_became_something_else_on_PET-MAD": {"Ru(CH3C(O)CHC(CH2)O)(acac)* + acac*": 7, "Ru(acac)2* + CH3C(O)CHC(CH2)O*": 3, "Ru(CH3C(O)CHC(CH)O)(acac)2* + H*": 3, "Ru(CH3C(O)CC(CH2)O)(acac)2* + H*": 2, "others": 15}, "formation_energy_eV": {"reaction": "Ru(solid) + 15 CH4(g) + 6 H2O(g) → Ru(CH3C(O)CHC(CH2)O)(acac)2* + 26 H2(g)", "rev-vdW-DF2": 11.51, "r²SCAN+rVV10": 12.51, "optB88-vdW": 11.04, "RPBE": 19.09, "range": "8.05 eV, 59% of their mean size (1.47 eV without RPBE)", "signs": "agree"}, "in_rev-vdW-DF2": {"bonded": "Ru to 4 Ru; C to 1 Ru (×5); O to 1 Ru (×5); H to 1 Ru", "bonds_to_the_slab_Å": {"Ru1–Ru(s)": [2.62, 2.69, 2.91, 2.98], "C2–Ru(s)": [2.19], "O6–Ru(s)": [2.12], "C7–Ru(s)": [2.18], "H12–Ru(s)": [1.98], "O14–Ru(s)": [2.05], "C19–Ru(s)": [2.21], "O20–Ru(s)": [2.06], "C21–Ru(s)": [2.32], "C23–Ru(s)": [2.19], "O28–Ru(s)": [2.06], "O42–Ru(s)": [2.13]}, "own_bonds_Å": {"C2–C5": 1.43, "Ru1–O6": 2.1, "C5–O6": 1.35, "C5–C7": 1.45, "C7–C9": 1.44, "C9–C10": 1.5, "C10–H12": 1.15, "C9–O14": 1.32, "C15–C19": 1.51, "Ru1–O20": 2.06, "C19–O20": 1.4, "C19–C21": 1.44, "C21–C23": 1.46, "C23–C24": 1.52, "Ru1–O28": 2.06, "C23–O28": 1.41, "C29–C33": 1.51, "Ru1–O34": 2.05, "C33–O34": 1.28, "C33–C35": 1.41, "C35–C37": 1.4, "C37–C38": 1.49, "Ru1–O42": 2.04, "C37–O42": 1.3}, "bader_charge_e": -1.65, "bader_charges_e": {"Ru1": 1.12, "C2": -0.16, "C5": 0.53, "O6": -1.04, "C7": -0.13, "C9": 0.64, "C10": -0.03, "O14": -1.06, "C15": 0.04, "C19": 0.4, "O20": -0.99, "C21": -0.13, "C23": 0.38, "C24": 0.03, "O28": -0.99, "C29": 0.02, "C33": 0.75, "O34": -1.07, "C35": -0.03, "C37": 0.67, "C38": 0.01, "O42": -1.09}, "work_function_eV": {"clean": 5.2, "with_it": 3.64}, "d_band_centre_of_the_bonded_atoms_when_clean_eV": -1.38, "largest_move_of_a_slab_atom_Å": 0.14, "wavenumbers_cm-1": "35 53 69 87 89 98 108 117 131 150 156 161 166 174 179 200 206 206 221 226 238 256 259 262 264 276 286 296 301 307 319 350 358 373 387 405 416 435 441 448 450 500 515 521 527 545 568 593 602 632 636 663 672 690 775 776 777 810 847 866 870 899 922 936 943 950 987 990 990 997 1004 1009 1010 1011 1013 1034 1117 1120 1189 1194 1234 1239 1257 1266 1278 1325 1328 1339 1341 1347 1358 1377 1390 1398 1399 1404 1409 1410 1416 1420 1422 1425 1432 1477 1483 1520 2376 2849 2875 2897 2928 2943 2948 2953 2985 3000 3007 3015 3024 3041 3049 3051 3052 3059 3110 3113", "poses_and_their_eV_above_it_on_the_structures_mesh": [["Ru to 4 Ru; C to 1 Ru (×5); O to 1 Ru (×5); H to 1 Ru", 0.0], ["Ru to 4 Ru; C to 1 Ru (×6); O to 1 Ru (×5)", 0.32], ["Ru to 2 Ru; C to 1 Ru (×5); O to 1 Ru (×4); C to 2 Ru (×2); O to 2 Ru", 0.54], ["Ru to 3 Ru; C to 1 Ru (×5); O to 1 Ru (×4); C to 2 Ru", 0.66]], "structure_Å": "Ru1 0.00 0.00 1.92; C2 2.31 -2.56 2.23; H3 2.47 -1.56 2.61; H4 2.99 -3.33 2.62; C5 0.96 -2.98 2.08; O6 -0.04 -2.09 1.90; C7 0.57 -4.38 2.20; H8 1.32 -5.03 2.67; C9 -0.76 -4.91 2.10; C10 -1.02 -6.29 2.65; H11 -0.13 -6.76 3.08; H12 -1.50 -7.05 1.94; H13 -1.82 -6.20 3.41; O14 -1.83 -4.19 1.83; C15 0.22 4.13 3.05; H16 0.90 4.99 3.04; H17 0.16 3.73 4.08; H18 -0.78 4.47 2.75; C19 0.69 3.04 2.11; O20 -0.27 2.03 2.04; C21 2.10 2.78 2.01; H22 2.73 3.55 2.46; C23 2.79 1.50 1.86; C24 3.94 1.26 2.82; H25 3.54 1.09 3.84; H26 4.62 2.12 2.83; H27 4.52 0.36 2.52; O28 2.03 0.32 1.74; C29 0.01 -0.39 6.23; H30 -0.74 -0.73 6.94; H31 0.91 -1.03 6.30; H32 0.32 0.63 6.49; C33 -0.50 -0.41 4.81; O34 0.38 -0.09 3.93; C35 -1.84 -0.76 4.56; H36 -2.42 -1.06 5.43; C37 -2.52 -0.76 3.34; C38 -3.94 -1.20 3.25; H39 -3.99 -2.12 2.63; H40 -4.55 -0.45 2.73; H41 -4.37 -1.42 4.24; O42 -1.98 -0.36 2.22; Ru(s) 1.60 0.00 -0.25; Ru(s) -0.17 -2.08 -0.21; Ru(s) -0.48 1.74 0.01; Ru(s) -2.24 -0.40 0.10; Ru(s) 2.51 -2.54 0.05; Ru(s) 0.73 -4.64 0.04; Ru(s) -1.07 -6.71 0.04; Ru(s) -1.94 -4.17 -0.22; Ru(s) 1.23 3.77 0.10; Ru(s) 3.29 2.06 -0.20"}, "run_times": ["a search for a fragment's poses with the learned potential PET-MAD (138 atoms): 2,272 s on 16 vCPUs (Intel Xeon).", "relaxations with a learned potential, and not DFT (138 atoms): 46 s on one shared H100.", "rev-vdW-DF2 relaxation of a slab, 5 runs (96 to 138 atoms): 107 to 1,318 s each on 16 vCPUs (AMD EPYC, Intel Xeon).", "rev-vdW-DF2 single point on a slab, with a search for lower electronic states, 3 runs (96 to 138 atoms): 41 to 1,878 s each on 16 vCPUs (AMD EPYC, Intel Xeon).", "r²SCAN+rVV10 single point on a slab, with a search for lower electronic states, 2 runs (96 to 138 atoms): 284 to 520 s each on 16 vCPUs (AMD EPYC, Intel Xeon).", "optB88-vdW single point on a slab, with a search for lower electronic states, 2 runs (96 to 138 atoms): 58 to 121 s each on 16 vCPUs (AMD EPYC).", "RPBE single point on a slab, with a search for lower electronic states, 2 runs (96 to 138 atoms): 48 to 57 s each on 16 vCPUs (AMD EPYC).", "rev-vdW-DF2 force constants of an adsorbate by finite differences in the DFT code, 7 runs (138 atoms): 1,526 to 2,808 s each on 16 vCPUs (AMD EPYC, Intel Xeon)."]}